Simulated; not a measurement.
{"formula": "NaCa2RhO4", "space_group": "Cmmm", "property": "electric field gradients and quadrupole couplings", "method": {"name": "r²SCAN", "program": "dft", "known_error": "In our tests on 74 crystals, 83 quadrupole couplings of various elements lay typically 10% from the measured ones, and within 25% four times in five, though small ones can be far off."}, "notes": ["The gradients are for atoms at rest. Vzz is the tensor's principal value of largest size. A coupling is the size of eQVzz/h, for the isotope's tabulated quadrupole moment Q (Stone, IAEA, INDC(NDS)-0833, 2021). A site's number counts its element's sites in the structure's order.", "The remaining notes are on the crystal's structure and ground state.", "In our tests on compounds of Rh, Ir, Pd, Pt or Au with oxygen or a halogen, the gap in r²SCAN was typically 30 to 50% narrower than HSE06's, which may itself be too wide."], "caution": "Some of these results are doubtful; see the notes after them.", "values": {"sites": {"Na": {"Vzz_1e21_V_per_m2": 0.65, "asymmetry": 0.68, "Vzz_axis": "along c", "isotope": "23Na", "quadrupole_coupling_size_MHz": 1.62, "highest_NQR_line_MHz": 0.872}, "Ca": {"Vzz_1e21_V_per_m2": -2.81, "asymmetry": 0.87, "isotope": "43Ca", "quadrupole_coupling_size_MHz": 2.78, "highest_NQR_line_MHz": 0.547}, "Rh": {"Vzz_1e21_V_per_m2": -3.11, "asymmetry": 0.52}, "O1": {"Vzz_1e21_V_per_m2": -11.3, "asymmetry": 0.38, "isotope": "17O", "quadrupole_coupling_size_MHz": 7.0, "highest_NQR_line_MHz": 2.05}, "O2": {"Vzz_1e21_V_per_m2": 10.5, "asymmetry": 0.03, "isotope": "17O", "quadrupole_coupling_size_MHz": 6.49, "highest_NQR_line_MHz": 1.95}}}, "structure": {"cell": {"a": 6.585, "b": 9.147, "c": 3.251}, "sites": [["Na", "2a", 0, 0, 0], ["Ca", "4f", 0.25, 0.25, 0.5], ["Rh", "2b", 0.5, 0, 0], ["O", "4h", 0.2912, 0, 0.5], ["O", "4i", 0, 0.2642, 0]], "relaxed_in": "r²SCAN", "starting_structure": "a calculated one, made by putting other elements into a structure from the Materials Project or the Crystallography Open Database and relaxing it with the learned potential PET-OMat"}, "ground_state": {"method": "r²SCAN", "program": "dft", "energy_above_hull_meV_per_atom": 28, "magnetic_order": "none"}, "notes_on_the_results": {"notes": ["Where the asymmetry is near 1, Vzz's sign and axis say little."]}, "run_times": {"this_property": ["r²SCAN single point with electric field gradients (8 atoms, 384 k-points): 13 s on 4 vCPUs (Intel Xeon)."]}}